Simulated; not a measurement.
{"formula": "CaRuIrB2", "space_group": "I-4m2", "property": "Bader charges", "method": {"name": "r²SCAN, with Bader's analysis of the density", "program": "our DFT code", "known_error": "In our tests on over 100 crystals, our DFT code's and VASP's mean charges of an element differed by 0.01 e in the median, and by about 0.3 e at most, in perchlorates, where our DFT code's match a calculation with all the electrons."}, "notes": ["A Bader charge is not an oxidation state: in a salt it's usually smaller, and in an alloy it also counts how the atoms share the space.", "Our own script averages the atoms' charges, and gives any maximum of the density on a bond between two like atoms of a non-metal or metalloid to those atoms.", "Electrons between the atoms, as in an electride, count as an atom's unless the density has a maximum there.", "The values leave out spin–orbit coupling."], "structure": {"cell": {"a": 3.971, "c": 9.781}, "sites": [["Ca", "2a", 0, 0, 0], ["Ru", "2c", 0, 0.5, 0.25], ["Ir", "2d", 0, 0.5, 0.75], ["B", "4e", 0, 0, 0.3171]], "relaxed_in": "r²SCAN", "starting_structure": "a calculated one from the Alexandria database"}, "values": {"mean_charges_e": {"Ca": 1.46, "Ru": -0.35, "Ir": -0.86, "B": -0.12}, "mean_basin_volumes_Å3": {"Ca": 13.8, "Ru": 19.0, "Ir": 21.7, "B": 11.3}}, "ground_state": {"method": "r²SCAN", "program": "our DFT code", "energy_above_hull_meV_per_atom": 38, "magnetic_order": "none"}, "run_times": {"this_property": ["Our DFT code, r²SCAN single point with Bader charges (5 atoms, 1,125 k-points): 17 s on 4 vCPUs (AMD EPYC)."]}}